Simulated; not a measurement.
{"formula": "C21H12Cl2N2O3", "space_group": "P-1", "property": "orbital make-up of the electronic states", "method": {"name": "r²SCAN+rVV10, with Löwdin's projections of the states", "program": "our DFT code", "known_error": "In our tests on 61 crystals, our DFT code and VASP agreed within 0.05 eV on a centre and 1 point on a share nine times in ten, but another choice of orbitals often changes a share by 10 to 60% of itself, and typically moves a centre by 0.1 eV, or by 0.3 for an early metal's d and 0.7 for a metal's p."}, "notes": ["Our DFT code projects the states on free atoms' orbitals, made orthogonal by Löwdin's method, and our own script averages over energy, so counts and shares are approximate.", "A shell's centre is the mean energy of the middle 80% of its filled states, over all its element's atoms, and its marks are the means around their 10% and 90% points. Its count includes its share of the bonds, so a formally empty shell has one too.", "Energies are from the valence-band top, and states are counted down to −12 eV. A shell may have gaps between its marks, so its centre is a mean and needn't be a level. Weight in a distant band can pull a mark far out, and the centre too.", "The shares of the highest filled and the lowest empty state are means over any states that are degenerate with them. Those within 0.3 eV can differ, since a flatter band nearby can outweigh that state.", "The rest of the states lies in shells that aren't named, such as most elements' outer s, or in no orbital, as between the atoms.", "The remaining notes are on the crystal's structure and ground state.", "In a crystal of molecules, the gap in r²SCAN+rVV10 was typically 35 to 45% narrower than by G₀W₀ in our tests."], "caution": "Some of these results are doubtful; see the notes after them.", "values": {"filled_shells": {"C 2p": {"electrons_per_atom": 2.7, "centre_eV": -4.96, "lower_mark_eV": -9.5, "upper_mark_eV": -1.0}, "H 1s": {"electrons_per_atom": 0.7, "centre_eV": -6.09, "lower_mark_eV": -10.0, "upper_mark_eV": -3.2}, "O 2p": {"electrons_per_atom": 4.6, "centre_eV": -4.16, "lower_mark_eV": -8.0, "upper_mark_eV": -1.1}, "N 2p": {"electrons_per_atom": 3.1, "centre_eV": -4.85, "lower_mark_eV": -10.4, "upper_mark_eV": -1.3}, "Cl 3p": {"electrons_per_atom": 5.1, "centre_eV": -3.2, "lower_mark_eV": -6.5, "upper_mark_eV": -1.5}}, "shares_within_0.3_eV_of_the_valence_band_top_percent": {"C 2p": 77, "O 2p": 11, "Cl 3p": 10, "N 2p": 1, "the rest": 1}, "shares_within_0.3_eV_of_the_conduction_band_bottom_percent": {"C 2p": 73, "O 2p": 22, "N 2p": 1, "the rest": 3}, "shares_of_the_highest_filled_state_percent": {"C 2p": 62, "Cl 3p": 19, "O 2p": 18, "the rest": 1}, "shares_of_the_lowest_empty_state_percent": {"C 2p": 72, "O 2p": 22, "N 2p": 2, "the rest": 4}}, "structure": {"cell": {"a": 7.217, "b": 8.774, "c": 14.608, "alpha": 74.91, "beta": 78.2, "gamma": 70.55}, "sites": [["C", "2i", -0.0069, 0.0926, 0.3025], ["C", "2i", 0.0136, 0.5755, 0.7531], ["C", "2i", 0.0749, 0.3155, 0.1827], ["C", "2i", 0.0904, 0.8031, 0.6329], ["C", "2i", 0.0781, 0.149, 0.212], ["C", "2i", 0.0933, 0.6397, 0.6608], ["C", "2i", 0.1746, 0.3788, 0.0898], ["C", "2i", 0.1966, 0.1706, 0.9895], ["C", "2i", 0.2679, 0.2741, 0.0198], ["C", "2i", 0.3085, 0.0065, 0.8652], ["C", "2i", 0.35, 0.2976, 0.3954], ["C", "2i", 0.3839, 0.0048, 0.4159], ["C", "2i", 0.38, 0.4421, 0.3408], ["C", "2i", 0.4269, -0.0041, 0.7713], ["C", "2i", 0.4174, 0.152, 0.3587], ["C", "2i", 0.4533, 0.695, 0.7909], ["C", "2i", 0.4442, 0.8621, 0.3819], ["C", "2i", 0.4518, 0.2711, 0.9609], ["C", "2i", 0.4637, 0.1372, 0.7123], ["C", "2i", 0.4828, 0.846, 0.7366], ["C", "2i", 0.4795, 0.4444, 0.2473], ["H", "2i", 0.0622, 0.595, 0.1586], ["H", "2i", 0.061, 0.1368, 0.0109], ["H", "2i", 0.1496, 0.8489, 0.5606], ["H", "2i", 0.1514, 0.0634, 0.1651], ["H", "2i", 0.2707, 0.2916, 0.4673], ["H", "2i", 0.3111, 0.0085, 0.4883], ["H", "2i", 0.3249, 0.5547, 0.3683], ["H", "2i", 0.3763, 0.6888, 0.8629], ["H", "2i", 0.4134, 0.2507, 0.7381], ["H", "2i", 0.4213, 0.7488, 0.427], ["H", "2i", 0.4436, 0.6662, 0.0366], ["H", "2i", 0.4983, 0.4409, 0.7956], ["O", "2i", 0.0195, 0.4174, 0.7769], ["O", "2i", 0.1871, 0.933, 0.9018], ["O", "2i", 0.1886, 0.5221, 0.0691], ["N", "2i", 0.3316, 0.1155, 0.9167], ["N", "2i", 0.4919, 0.1735, 0.9], ["Cl", "2i", -0.0074, 0.8881, 0.3382], ["Cl", "2i", 0.1909, 0.5121, 0.5798]], "relaxed_in": "r²SCAN+rVV10", "starting_structure": "a measured one from the Crystallography Open Database"}, "ground_state": {"method": "r²SCAN+rVV10", "program": "our DFT code", "energy_above_hull_meV_per_atom": 315, "magnetic_order": "none"}, "notes_on_the_results": {"notes": ["What a shell has below the lowest energy that is counted, as in the 2s bands of N, O and F, is left out, so its count can be short. That limit may run through a band here, so the marks and centres of H 1s and N 2p may depend on it."]}, "run_times": {"this_property": ["Our DFT code, r²SCAN+rVV10 single point with density of states (80 atoms, 36 k-points, 252-point k-mesh for the density of states): 3.0 min on 16 vCPUs (AMD EPYC)."]}}